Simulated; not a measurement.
{"material": "amorphous Zn₇₀Mg₃₀ oxide", "family": "amorphous oxide semiconductors", "design": {"base": "Zn", "second": "Mg", "second_percent": 30, "third": null, "third_percent": 0, "fourth": null, "fourth_percent": 0}, "nominal_atomic_percent": {"Mg": 15.0, "O": 50.0, "Zn": 35.0}, "method": "One cell of this glass, which learned potentials quenched from the melt and DFT then relaxed. One cell's values scatter about the glass's. Springs kept the hot anions from pairing. So fast a quench leaves more disorder than a real glass has, and the composition may really crystallise or unmix. VASP then calculated the cells in r²SCAN+rVV10 at one k-point, without spin. A cell counts as relaxed if no force is over 0.15 eV/Å. A learned potential proposes how the ions follow a strain or a field, and directions in which it slides are pinned. That can leave one cell's modulus a fifth too high. The moduli are Voigt's averages, an upper bound. Neighbours are counted within 1.32 times the cation's usual distance to its three nearest anions, and their means are over the cations. The mean bond length averages each kind of bond's median. The formation energy is from the elements' crystals and molecules, whose runs had their own cutoff and k-meshes, with no correction. The electrons' responses are plain r²SCAN's. The spectrum is of independent electrons on a finer mesh, with the empty bands raised by HSE06's shift. Tauc's line is fitted where α is 30,000 to 200,000 per cm, and no gap is given where it ends well below the cells' lowest transitions. The index is at 633 nm, from ε∞ in a finite field, with that spectrum's dispersion.", "check_against_measurements": {"summary": "Against measurements on dense films and bulk glasses of oxides and oxynitrides, this method's mean error, and its root-mean-square error in a change, were: density 1% low and 5% (45 cases); Young's modulus 18% low and 21% (29 cases); index 1% high and 3% (34 cases); dielectric constant κ 3% low and 37% (76 cases); Tauc gap 13% low and 23% (31 cases, and 1 with no value). Over amorphous materials of all sorts, they were 1% high and 2% for 50 bond lengths, and 1% high and 13% for 53 coordination numbers. No formation energy or thermal conductivity was compared.", "properties": {"density": {"bar": "met", "least_change_taken_as_resolved": "12%"}, "Young's modulus": {"bar": "missed, with an error in a change of 21% (23% among films), against a bar of 11% and 64% for predicting no change", "least_change_taken_as_resolved": "26%"}, "refractive index": {"bar": "missed, with an error in a change of 4.1% among films, against a bar of 3.5% and 19% for predicting no change", "least_change_taken_as_resolved": "7%"}, "dielectric constant κ": {"bar": "missed, with an error in a change of 37% (45% among films), against a bar of 15% and 90% for predicting no change", "least_change_taken_as_resolved": "57%"}, "mean bond length": {"bar": "missed, with an error in a change of 2.7% among films, against a bar of 2% and 22% for predicting no change", "least_change_taken_as_resolved": "4%"}, "mean coordination number": {"bar": "missed, with an error in a change of 13% (15% among films), against a bar of 10% and 69% for predicting no change", "least_change_taken_as_resolved": "17%"}}}, "atoms_in_the_cell": {"Mg": 15, "O": 50, "Zn": 35}, "density_g_per_cm3": 4.732, "youngs_modulus_gpa": 100.035, "mean_coordination": 4.12, "mean_bond_length_angstrom": 1.987, "formation_energy_ev_per_atom": -1.888, "bulk_modulus_gpa": 105.539, "shear_modulus_gpa": 37.27, "failures": [], "structure_from_the_learned_potential": {"cubic_cell_side_angstrom": 10.693, "positions_angstrom": {"Mg": [[8.558, 10.635, 7.879], [4.967, 3.433, 9.837], [8.369, 8.524, 3.4], [10.515, 8.141, 5.908], [2.048, 3.297, 10.513], [1.065, 10.262, 7.068], [5.732, 6.086, 3.303], [7.031, 5.315, 9.13], [2.362, 5.602, 4.792], [5.316, 9.255, 8.088], [1.891, 2.037, 4.623], [8.987, 8.003, 0.378], [7.164, 0.898, 4.843], [10.234, 6.217, 3.408], [3.022, 0.996, 8.913]], "O": [[9.155, 1.446, 9.062], [7.249, 9.357, 8.549], [10.028, 3.833, 7.462], [6.619, 2.564, 3.891], [0.24, 9.89, 5.284], [4.974, 5.369, 9.614], [4.079, 4.874, 3.841], [8.529, 2.044, 1.539], [7.604, 9.214, 1.245], [8.362, 10.513, 3.725], [0.989, 10.408, 2.705], [5.616, 0.071, 2.035], [5.478, 10.64, 5.044], [4.694, 0.416, 8.076], [3.077, 0.259, 0.073], [3.159, 3.01, 8.855], [4.841, 8.512, 9.876], [3.569, 5.618, 7.123], [3.123, 1.766, 3.127], [6.174, 2.241, 0.176], [8.608, 4.346, 9.973], [2.141, 8.895, 8.355], [1.811, 3.797, 5.543], [3.728, 3.158, 0.77], [6.55, 3.451, 8.397], [1.923, 7.859, 0.756], [0.729, 2.137, 0.681], [10.296, 9.566, 10.62], [9.195, 7.424, 4.79], [10.125, 4.908, 1.763], [4.575, 2.612, 6.229], [9.762, 7.68, 2.132], [1.527, 7.199, 5.702], [6.503, 7.919, 3.757], [3.554, 9.045, 3.682], [7.335, 6.809, 10.587], [4.736, 7.136, 1.896], [6.97, 4.834, 2.282], [6.377, 5.35, 5.151], [9.917, 9.138, 7.583], [9.868, 7.024, 9.446], [0.008, 2.269, 3.974], [1.593, 6.167, 3.016], [2.312, 0.545, 5.832], [4.741, 8.057, 6.664], [7.686, 1.318, 6.694], [9.328, 4.836, 4.678], [7.372, 6.373, 7.496], [1.451, 5.109, 9.997], [1.106, 0.872, 8.546]], "Zn": [[8.46, 7.803, 8.226], [5.295, 3.703, 4.896], [7.721, 0.328, 1.926], [4.343, 0.302, 3.476], [1.909, 9.645, 4.407], [5.289, 6.754, 0.147], [5.469, 6.184, 6.757], [8.27, 2.979, 7.656], [10.574, 3.692, 5.478], [7.812, 4.089, 3.938], [5.194, 8.699, 4.918], [3.005, 8.992, 10.271], [10.244, 5.133, 9.272], [8.079, 2.476, 10.323], [1.013, 6.008, 1.089], [8.109, 6.185, 5.689], [3.123, 5.43, 9.022], [2.923, 7.531, 2.498], [3.681, 3.624, 2.539], [2.007, 0.956, 1.648], [2.835, 7.598, 6.998], [10.588, 0.708, 10.314], [6.683, 2.897, 1.935], [0.476, 8.943, 1.617], [3.112, 3.64, 6.986], [0.41, 8.493, 9.158], [5.738, 8.811, 2.175], [4.698, 1.098, 0.679], [10.22, 2.956, 2.12], [4.124, 0.664, 6.181], [6.662, 8.963, 10.333], [5.914, 1.855, 7.526], [0.133, 2.328, 8.132], [8.346, 5.335, 0.994], [10.188, 0.376, 3.927]]}}, "structure_relaxed_by_dft": {"cubic_cell_side_angstrom": 10.661, "positions_angstrom": {"Mg": [[8.534, 10.618, 7.845], [4.951, 3.431, 9.786], [8.346, 8.497, 3.387], [10.476, 8.106, 5.896], [2.047, 3.281, 10.479], [1.051, 10.232, 7.044], [5.714, 6.057, 3.293], [7.013, 5.308, 9.109], [2.359, 5.581, 4.792], [5.296, 9.217, 8.054], [1.891, 2.035, 4.61], [8.948, 7.976, 0.368], [7.144, 0.9, 4.828], [10.196, 6.189, 3.398], [3.01, 0.97, 8.883]], "O": [[9.132, 1.439, 9.033], [7.22, 9.343, 8.499], [10.01, 3.847, 7.442], [6.576, 2.542, 3.865], [0.227, 9.85, 5.265], [4.964, 5.364, 9.582], [4.062, 4.882, 3.842], [8.5, 2.037, 1.542], [7.582, 9.188, 1.235], [8.329, 10.474, 3.717], [0.99, 10.369, 2.695], [5.589, 0.073, 2.015], [5.472, 10.596, 5.035], [4.685, 0.408, 8.057], [3.062, 0.255, 0.075], [3.156, 2.979, 8.839], [4.837, 8.498, 9.844], [3.552, 5.595, 7.105], [3.119, 1.772, 3.118], [6.16, 2.237, 0.146], [8.582, 4.322, 9.924], [2.147, 8.887, 8.324], [1.818, 3.78, 5.532], [3.725, 3.147, 0.77], [6.508, 3.474, 8.344], [1.92, 7.819, 0.754], [0.725, 2.133, 0.673], [10.253, 9.521, 10.591], [9.17, 7.393, 4.768], [10.085, 4.886, 1.765], [4.549, 2.583, 6.215], [9.722, 7.644, 2.119], [1.516, 7.174, 5.686], [6.494, 7.878, 3.74], [3.547, 9.01, 3.674], [7.331, 6.777, 10.555], [4.72, 7.109, 1.891], [6.944, 4.812, 2.276], [6.357, 5.321, 5.137], [9.89, 9.122, 7.56], [9.846, 7.002, 9.414], [0.015, 2.266, 3.963], [1.581, 6.133, 3.014], [2.295, 0.534, 5.804], [4.734, 8.019, 6.646], [7.683, 1.349, 6.661], [9.292, 4.815, 4.665], [7.356, 6.352, 7.479], [1.451, 5.088, 9.971], [1.101, 0.867, 8.52]], "Zn": [[8.436, 7.788, 8.202], [5.259, 3.687, 4.893], [7.689, 0.332, 1.926], [4.336, 0.307, 3.472], [1.9, 9.614, 4.39], [5.309, 6.747, 0.149], [5.453, 6.144, 6.753], [8.239, 3.027, 7.624], [10.554, 3.692, 5.459], [7.783, 4.052, 3.935], [5.193, 8.656, 4.904], [3.002, 8.957, 10.251], [10.219, 5.115, 9.223], [8.074, 2.462, 10.299], [1.006, 5.973, 1.085], [8.08, 6.157, 5.672], [3.111, 5.436, 9.009], [2.914, 7.493, 2.497], [3.658, 3.644, 2.532], [2.004, 0.949, 1.643], [2.829, 7.575, 6.982], [10.549, 0.693, 10.287], [6.64, 2.887, 1.913], [0.476, 8.901, 1.615], [3.094, 3.618, 6.987], [0.42, 8.47, 9.129], [5.714, 8.783, 2.168], [4.671, 1.121, 0.677], [10.19, 2.944, 2.114], [4.106, 0.639, 6.166], [6.633, 9.036, 10.296], [5.903, 1.848, 7.509], [0.123, 2.329, 8.12], [8.324, 5.318, 0.986], [10.151, 0.378, 3.916]]}}, "run_times": ["melt and quench on the learned potential PET-MAD-S 1.6 (with VASP's single points, to correct its pressure), 6 runs (100 atoms): 1,767 to 14,906 s each on 16 vCPUs (AMD EPYC, Intel Xeon).", "r²SCAN+rVV10 relaxation in VASP, 6 runs (100 atoms): 552 to 3,963 s each on 16 vCPUs (AMD EPYC, Intel Xeon).", "r²SCAN response to a field in VASP, 4 runs (100 atoms): 1,085 to 3,499 s each on 16 vCPUs (AMD EPYC, Intel Xeon).", "r²SCAN+rVV10 force constants in VASP, 4 runs (100 atoms): 1,050 to 1,430 s each on 16 vCPUs (AMD EPYC, Intel Xeon).", "r²SCAN+rVV10 elastic constants in VASP, 6 runs (100 atoms): 1,614 to 3,218 s each on 16 vCPUs (AMD EPYC, Intel Xeon).", "HSE06 levels in VASP, 4 runs (100 atoms): 308 to 483 s each on 16 vCPUs (AMD EPYC).", "r²SCAN optical spectrum in VASP, 4 runs (100 atoms): 920 to 2,800 s each on 16 vCPUs (AMD EPYC, Intel Xeon)."]}